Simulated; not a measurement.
{"formula": "Ba8Sb4OF2", "space_group": "I4/mmm", "property": "spin–orbit splittings at the band edges", "method": {"name": "r²SCAN with spin–orbit coupling", "program": "dft", "known_error": "In our tests on 11 semiconductors with no atom heavier than tellurium, r²SCAN's split-off energies were typically 5% under the measured ones (in Carrier and Wei, arXiv:cond-mat/0403409), while its gaps are usually too narrow, and its spin splittings have had only one test against measurement (Sakano et al., arXiv:1205.3005)."}, "notes": ["The bands, and so the gap, were made self-consistent with spin–orbit coupling, with no atom moved.", "The crystal has an inversion, which with time reversal keeps every level twofold, so no band's spins are split.", "Coordinates of k are in the reciprocal axes of the conventional cell.", "The remaining notes are on the crystal's structure and ground state.", "Without spin–orbit coupling, a narrow gap in r²SCAN+rVV10 of a compound of Sb, Te, Hg or Tl can be too wide as well as too narrow.", "With spin–orbit coupling a gap in r²SCAN+rVV10 is usually too narrow, so it needn't be nearer the real one than the gap without."], "structure": {"cell": {"a": 5.191, "c": 37.855}, "sites": [["Ba", "4c", 0, 0.5, 0], ["Ba", "4d", 0, 0.5, 0.25], ["Ba", "4e", 0, 0, 0.0841], ["Ba", "4e", 0, 0, 0.3411], ["Sb", "4e", 0, 0, 0.179], ["Sb", "4e", 0, 0, 0.4333], ["O", "2a", 0, 0, 0], ["F", "4e", 0, 0, 0.2718]], "relaxed_in": "r²SCAN+rVV10", "starting_structure": "a calculated one, made by putting other elements into a structure from the Materials Project or the Crystallography Open Database and relaxing it with the learned potential PET-OMat"}, "values": {"r²SCAN_gap_without_the_coupling_eV": 0.68, "r²SCAN_gap_with_the_coupling_eV": 0.5, "valence_top_at": "zone-boundary point k = (0, 0, 1)", "conduction_bottom_at": "zone-boundary point k = (0, 0, 1)", "valence_spin_splitting_meV": 0, "valence_spin_splitting_coefficient_α_eV_Å": 0, "conduction_spin_splitting_meV": 0, "conduction_spin_splitting_coefficient_α_eV_Å": 0}, "ground_state": {"method": "r²SCAN+rVV10", "program": "dft", "energy_above_hull_meV_per_atom": 7, "magnetic_order": "none"}, "notes_on_the_results": {"notes": ["Without the coupling, neither edge is a threefold level that lies clear of the other bands, so no split-off energy is given."]}, "run_times": {"this_property": ["r²SCAN single point, 2 runs (15 atoms): 10 s (25 k-points) and 18 s (81 k-points) on 4 vCPUs (AMD EPYC).", "r²SCAN single point with band energies (15 atoms, 49 k-points, bands at 44 k-points): 15 s on 16 vCPUs (AMD EPYC).", "r²SCAN single point with band energies (15 atoms, 49 k-points, bands at 6 k-points): 13 s on 4 vCPUs (AMD EPYC).", "r²SCAN+SOC single point with band energies (15 atoms, 49 k-points, with a search for the band edges over many further k-points): 27 s on 16 vCPUs (AMD EPYC).", "Together these used 14 vCPU-minutes."]}}